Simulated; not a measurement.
{"formula": "TiRhZn", "space_group": "P4mm", "property": "magnetic ground state among collinear orders", "method": {"name": "r²SCAN", "program": "dft", "known_error": "On metals with no moment on V to Ni or in an f shell in our tests, it told rightly whether a magnet has a net moment or is an antiferromagnet in 4 of 7, gave moments to 7 of 18 that have no magnetic order, and made weak magnets' moments several times too large. Its competing phases and elements may have used any of our builds. Put on one zero, their energies agreed within 0.13 meV per atom in nine of ten, but about one magnetic run in fifty ended in another state."}, "notes": ["The moments are spins alone, and a site's is that within a sphere whose radius is about 0.4 of its atom's shortest bond.", "A label such as Ti2 counts that element's sites, in the structure's order.", "r²SCAN can give a metal moments that are too large, or that the real one lacks, and can choose the wrong order."], "caution": "Some of these results are doubtful; see the notes after them.", "values": {"magnetic_order": "antiferromagnetic", "kind_of_order_is_decided_in_this_method": false, "net_moment_μB_per_formula_unit": 0.0, "site_moments_μB": {"Ti2": [0.62, -0.62], "Rh1": [0.03, -0.03]}, "list_of_orders": [{"order": "the ground state's order (spins opposed in none of the Ti2–Ti2 pairs at 2.98 Å and all at 9.81 Å)", "energy_meV_per_magnetic_atom": -0.6}, {"order": "spins opposed in none of the Ti2–Ti2 pairs at 2.98 Å and half at 9.81 Å", "energy_meV_per_magnetic_atom": -0.5}, {"order": "parallel spins", "energy_meV_per_magnetic_atom": 0}, {"order": "spins opposed in 1/4 of the Ti2–Ti2 pairs at 2.98 Å and none at 9.81 Å", "energy_meV_per_magnetic_atom": 11.1}]}, "structure": {"cell": {"a": 2.984, "c": 9.813}, "sites": [["Ti", "1a", 0, 0, 0], ["Ti", "1a", 0, 0, 0.3414], ["Rh", "1b", 0.5, 0.5, 0.1616], ["Rh", "1b", 0.5, 0.5, 0.8495], ["Zn", "1a", 0, 0, 0.686], ["Zn", "1b", 0.5, 0.5, 0.5291]], "relaxed_in": "r²SCAN", "starting_structure": "a calculated one from the Alexandria database"}, "ground_state": {"method": "r²SCAN", "program": "dft", "energy_above_hull_meV_per_atom": 83}, "notes_on_the_results": {"notes": ["By their coarse meshes of k-points, the list's energies can be several meV off.", "Another structure of this formula, one from OQMD in space group P-3m1, lies 57 meV per atom below the crystal.", "The magnetic order is undecided, since the lowest states are too close to rank with confidence. One of them has a net moment of 0.3 μB per formula unit, and the values are for another. Spins are parallel out to 9.44 Å, and opposed in all of the Ti2–Ti2 pairs at 9.81 Å and in all at 10.26 Å. The spins form alternating (001) layers, 9.8 Å apart.", "This is the lowest state found from ten collinear starts. The list's distances and energies, per magnetic atom, are from rougher runs with fewer k-points, on the structure relaxed from parallel spins. With the full k-points, and relaxed only where that promised a gain, this state lies 0.6 meV per magnetic atom below parallel spins. Relaxing this order promised next to no gain, so its structure is the one to which the parallel start relaxed. The list leaves out further states, from +24 up. The atoms that count as magnetic here are half of the Ti."]}}